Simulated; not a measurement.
{"formula": "MgPd8In2", "space_group": "C2/m", "property": "plasma frequency and Fermi velocity", "method": {"name": "r²SCAN", "program": "The DFT code and BoltzTraP2 26.3.1", "known_error": "In our tests on 28 metals, its plasma frequencies missed the measured ones by 13% in the median and were mostly too high, most of all in the magnets Fe and FeSn, at 1.7 and 2.6 times the measured."}, "notes": ["BoltzTraP2 interpolated the bands from 16682 irreducible k-points. The sums over the Fermi surface are at 300 K, without spin–orbit coupling. The plasma frequency is Drude's, unscreened. All electrons are taken to have one mean free path λ, which isn't calculated. Correlations that make electrons heavier are left out."], "structure": {"cell": {"a": 14.108, "b": 4.099, "c": 6.331, "beta": 107.13}, "sites": [["Mg", "2a", 0, 0, 0], ["Pd", "4i", 0.0937, 0, 0.4553], ["Pd", "4i", 0.1754, 0, 0.9122], ["Pd", "4i", 0.3595, 0, 0.811], ["Pd", "4i", 0.461, 0, 0.2739], ["In", "4i", 0.2789, 0, 0.3419]], "relaxed_in": "r²SCAN", "starting_structure": "a calculated one from the Alexandria database"}, "values": {"plasma_frequency_eV": 4.51, "rms_fermi_velocity_1e5_m_per_s": 5.87, "resistivity_times_mean_free_path_1e-16_ohm_m2": 15.4, "lowest_plasma_frequency_eV": 4.12, "highest_plasma_frequency_eV": 5.03, "resistivity_times_mean_free_path_along_best_axis_1e-16_ohm_m2": 13.1, "resistivity_times_mean_free_path_along_worst_axis_1e-16_ohm_m2": 17.4}, "ground_state": {"method": "r²SCAN", "program": "dft", "energy_above_hull_meV_per_atom": 46, "magnetic_order": "none"}, "notes_on_the_results": {"notes": ["The plasma frequency is 5.03 eV at 4° from a, 4.32 at 4° from the normal to the ab plane and 4.12 along b, with a root mean square of 4.51. On their own k-mesh, these sums have 0.36 states per eV and atom at the Fermi level.", "The resistivity times λ is 13.1 × 10⁻¹⁶ Ω m² at 17° from a, 16.4 along b and 17.4 at 17° from the normal to the ab plane, with a harmonic mean of 15.4."]}, "run_times": {"this_property": ["r²SCAN single point with band energies, 37 runs (11 atoms, 300 k-points): from 12 s (bands at 121 k-points) to 83 s (bands at 927 k-points) on 16 vCPUs, summing to 19 min.", "BoltzTraP2, band interpolation and Boltzmann transport, 4 runs (11 atoms): from 6 s (6 bands, 121 irreducible k-points) to 48 s (7 bands, 2,691 irreducible k-points) on 4 vCPUs (AMD EPYC), summing to 73 s.", "BoltzTraP2, band interpolation and Boltzmann transport, 2 runs (11 atoms, 7 bands): 2.3 min (7,352 irreducible k-points) and 14 min (16,682 irreducible k-points) on 32 vCPUs.", "Together these used 14 vCPU-hours."]}}